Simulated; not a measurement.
{"formula": "C14H9Cu2N5S2", "space_group": "P-1", "property": "relaxed structure and formation energy", "method": {"name": "r²SCAN+rVV10", "program": "dft", "known_error": "On molecular and organic crystals with hydrogen in our tests, none with a Hubbard U, it put 14 formation energies 0.1 eV per atom below their measured enthalpies, and made volumes 5% too small, on average. Its competing phases and elements may have used any of our builds. Put on one zero, their energies agreed within 0.13 meV per atom in nine of ten, but about one magnetic run in fifty ended in another state."}, "notes": ["The hull is built from a list of measured and predicted phases of these elements, in the same method. Most of those were relaxed by a learned potential and then loosely by DFT, which in a few left the potential's cell as it was.", "In our tests the cohesive energies of 22 transition metals missed by 0.4 eV per atom on average, and a compound carries its elements' errors in proportion.", "The formation energy leaves out zero-point energy, which matters with so much hydrogen, and in our tests those of compounds rich in N–H bonds lay 0.06 to 0.19 eV per atom below their measured enthalpies.", "An organic compound can lie far above the hull and still keep, since its bonds change only over high barriers.", "The groups are judged by their atoms' distances, and leave out bonds to metals.", "A label such as Cu1 counts that element's sites, in the structure's order.", "The formation energy is relative to fcc Cu, graphite, N₂ molecules, H₂ molecules and orthorhombic S₈.", "Our list of phases has no other structure of this formula, so none was compared.", "r²SCAN+rVV10 puts Cu's and Ag's filled d levels too high, so such a compound's gap is typically 0.6 to 1.1 eV too narrow, and can close."], "structure": {"cell": {"a": 8.702, "b": 8.656, "c": 9.191, "alpha": 82.03, "beta": 89.35, "gamma": 84.2}, "sites": [["Cu", "2i", 0.0414, 0.3605, 0.2803], ["Cu", "2i", 0.3473, 0.3199, 0.6749], ["C", "2i", 0.049, 0.8413, 0.4529], ["C", "2i", 0.1239, 0.3639, 0.9603], ["C", "2i", 0.1498, 0.91, 0.3521], ["C", "2i", 0.1779, 0.8591, 0.9714], ["C", "2i", 0.2136, 0.9867, 0.8735], ["C", "2i", 0.2465, 0.7457, 0.615], ["C", "2i", 0.2902, 0.7357, 0.0222], ["C", "2i", 0.3073, 0.8935, 0.385], ["C", "2i", 0.3547, 0.8097, 0.5205], ["C", "2i", 0.3658, 0.9884, 0.8253], ["C", "2i", 0.3827, 0.4832, 0.3601], ["C", "2i", 0.4203, 0.962, 0.2851], ["C", "2i", 0.4427, 0.7361, 0.9764], ["C", "2i", 0.4777, 0.8644, 0.8772], ["N", "2i", 0.0946, 0.7596, 0.5831], ["N", "2i", 0.1227, 0.3378, 0.0894], ["N", "2i", 0.3883, 0.0988, 0.1934], ["N", "2i", 0.4324, 0.0954, 0.7247], ["N", "2i", 0.4884, 0.5479, 0.3132], ["H", "2i", 0.0739, 0.148, 0.5706], ["H", "2i", 0.0602, 0.8527, 0.009], ["H", "2i", 0.1055, 0.974, 0.249], ["H", "2i", 0.1278, 0.0822, 0.8338], ["H", "2i", 0.2567, 0.6384, 0.0992], ["H", "2i", 0.2809, 0.6802, 0.7206], ["H", "2i", 0.2863, 0.1683, 0.185], ["H", "2i", 0.4753, 0.796, 0.5521], ["H", "2i", 0.4704, 0.3584, -0.0165], ["S", "2i", 0.1174, 0.3969, 0.7805], ["S", "2i", 0.2406, 0.3903, 0.4371]], "relaxed_in": "r²SCAN+rVV10", "before_relaxation": {"source": "a measured one from the Crystallography Open Database", "space_group": "P-1", "cell": {"a": 8.777, "b": 9.002, "c": 9.359, "alpha": 80.62, "beta": 88.53, "gamma": 84.05}, "sites": [["Cu", "2i", 0.0447, 0.3683, 0.2813], ["Cu", "2i", 0.3537, 0.3136, 0.683], ["C", "2i", 0.0497, 0.8371, 0.4535], ["C", "2i", 0.1218, 0.3621, 0.9623], ["C", "2i", 0.1492, 0.9075, 0.3546], ["C", "2i", 0.1878, 0.857, 0.9736], ["C", "2i", 0.2227, 0.984, 0.8807], ["C", "2i", 0.2438, 0.7449, 0.6121], ["C", "2i", 0.2965, 0.7341, 0.0153], ["C", "2i", 0.3047, 0.894, 0.3865], ["C", "2i", 0.3506, 0.811, 0.5192], ["C", "2i", 0.3728, 0.9851, 0.8275], ["C", "2i", 0.3831, 0.4843, 0.3615], ["C", "2i", 0.4174, 0.9641, 0.2863], ["C", "2i", 0.4454, 0.7339, 0.9651], ["C", "2i", 0.4809, 0.8621, 0.871], ["N", "2i", 0.0936, 0.7564, 0.5817], ["N", "2i", 0.1201, 0.34, 0.0875], ["N", "2i", 0.387, 0.1012, 0.2031], ["N", "2i", 0.439, 0.0933, 0.73], ["N", "2i", 0.4827, 0.5513, 0.3154], ["H", "2i", 0.0535, 0.1539, 0.5701], ["H", "2i", 0.0884, 0.853, 0.0099], ["H", "2i", 0.1128, 0.9633, 0.2676], ["H", "2i", 0.1494, 0.0656, 0.8544], ["H", "2i", 0.2677, 0.6505, 0.0783], ["H", "2i", 0.2772, 0.6894, 0.7003], ["H", "2i", 0.3004, 0.156, 0.1975], ["H", "2i", 0.4531, 0.8001, 0.5453], ["H", "2i", 0.4817, 0.3477, 0.0074], ["S", "2i", 0.1167, 0.3909, 0.7834], ["S", "2i", 0.2449, 0.3854, 0.4386]]}}, "values": {"formation_energy_eV_per_atom": 0.032, "energy_above_hull_meV_per_atom": 213, "cohesive_energy_eV_per_atom": 5.2, "band_gap_eV": 1.23, "gap_is_direct": false, "least_direct_gap_eV": 1.28, "density_g_per_cm3": 2.13, "volume_Å3_per_atom": 10.66, "magnetic_order": "none", "covalent_groups_of_non_metals_per_formula_unit": {"C12H9N3": 1, "CNS": 2}, "dimensions_of_bonding": 2, "is_polar": false, "nearest_neighbours_Å": {"N–H": 1.02, "C–H": 1.08, "C–N": 1.17, "C–C": 1.38, "C–S": 1.64, "Cu–N": 1.91}, "neighbours": {"Cu1": "2 N at 1.91 and 1.98 Å (134° apart) and 2 S at 2.32 and 2.40 Å [CuN₂S₂, with angles of 99 to 134°]", "Cu2": "2 N at 1.93 and 2.00 Å (109° apart) and 2 S at 2.29 and 2.36 Å [CuN₂S₂ tetrahedron, angles 91 to 117°]", "C1 and C6": "1 H at 1.08 to 1.09 Å, 1 N at 1.34 to 1.35 Å and 1 C at 1.38 Å (N–C–C 123°)", "C2 and C11": "1 N at 1.17 to 1.18 Å and 1 S at 1.64 Å (N–C–S 176 to 177°)", "C3, C4, C5, C7, C9 and C13": "1 H at 1.08 Å and 2 C at 1.38 to 1.41 Å (C–C–C 116 to 122°)", "C8": "3 C (2 at 1.40 and 1 at 1.45 Å)", "C10 and C14": "1 N at 1.37 to 1.38 Å and 2 C at 1.39 to 1.41 Å", "C12": "2 N at 1.33 and 1.36 Å and 1 C at 1.45 Å", "N1 and N4": "2 C at 1.33 to 1.38 Å (106 to 117° apart) and 1 Cu at 1.98 to 2.00 Å", "N2 and N5": "1 C at 1.17 to 1.18 Å and 1 Cu at 1.91 to 1.93 Å (C–N–Cu 154°)", "N3": "1 H at 1.02 Å and 2 C at 1.36 and 1.37 Å (C–N–C 108°)", "H1, H2, H3, H4, H5, H6, H8 and H9": "1 C at 1.08 to 1.09 Å", "H7": "1 N at 1.02 Å, facing 1 N at 2.05 Å (N–H···N 157°)", "S1 and S2": "1 C at 1.64 Å and 2 Cu at 2.29 to 2.40 Å"}, "lowest_mixture_of_other_formulas": [{"formula": "C", "share_of_atoms": 0.391}, {"formula": "NH3", "space_group": "P2_13", "share_of_atoms": 0.25, "formation_energy_eV_per_atom": -0.365, "structure_is_from": "the Materials Project"}, {"formula": "C3H6N6", "space_group": "P2_1/c", "share_of_atoms": 0.234, "formation_energy_eV_per_atom": -0.23}, {"formula": "CuS", "space_group": "R-3m", "share_of_atoms": 0.125, "formation_energy_eV_per_atom": -0.291, "structure_is_from": "our own calculations"}], "energy_above_that_mixture_meV_per_atom": 213}, "measured": ["Measured at an unlisted temperature: a = 8.777 Å, b = 9.002 Å, c = 9.359 Å, α = 80.62°, β = 88.53° and γ = 84.05° (Li et al., Crystal Growth & Design, 2009; COD 4511129). The relaxed volume is 6.0% smaller. In the measured cell, the relaxed fractional coordinates put every atom but H within 0.12 Å of its measured place, and every H within 0.29 Å. A measured place of H is often rough, above all where it was found with X-rays, which hardly see H and put it too near the atom that it is bonded to. One C atom's nearest N in the measured crystal lies at 1.15 Å, and in the relaxed one those two lie 1.17 Å apart. Either the calculation or the measurement may be at fault, since published coordinates are often much less sure than the cell."], "notes_on_the_results": {"notes": ["DFT reaches this structure both by itself and after a learned potential has taken the relaxation's first steps. No distortion of lower symmetry was looked for, except any that an order of spins or orbitals brings, so the crystal may be unstable against one.", "Its volume ends 6% smaller than in the measured structure from which it began. The calculation leaves out thermal and zero-point expansion.", "Through its 2 N and 2 S, each Cu shares corners with 2 Cu (Cu–S–Cu 127 to 146°). That count leaves out C.", "The strongest bonds, judged by their lengths, form layers, and the shortest contact between those is N–H at 2.05 Å. Between atoms other than H it is N–N at 3.01 Å.", "The CuS in the mixture lies 8 meV per atom below a measured form, which is in space group P6_3/mmc (COD 9009723).", "No moments survive from a start with parallel spins.", "The band gap is indirect, from the zone-boundary point k = (0.5, 0, −0.5) to a point near k = (0, 0.2, 0.2). The least direct gap lies at a point near k = (0.47, 0.19, 0.38). Here k is in the reciprocal axes of the conventional cell."]}, "run_times": {"relaxation_and_ground_state": ["The learned potential PET-MAD, first guess at the structure, which DFT may not use (64 atoms): 44 s on 4 vCPUs (AMD EPYC).", "r²SCAN+rVV10 single point, 2 runs (64 atoms, 18 k-points, spin-polarised): 22 to 23 s each on 16 vCPUs (AMD EPYC).", "r²SCAN+rVV10 relaxation, 4 runs (64 atoms): from 19 s (16 k-points, 2 steps) to 59 s (18 k-points, 13 steps) on 16 vCPUs (AMD EPYC), summing to 2.4 min.", "r²SCAN+rVV10 single point with band energies, 2 runs (64 atoms, 16 k-points): 30 s (bands at 76 k-points) and 43 s (bands at 96 k-points) on 16 vCPUs (AMD EPYC).", "Together these used 73 vCPU-minutes."]}}